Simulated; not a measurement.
{"formula": "SrZn2O3", "space_group": "Immm", "property": "lattice thermal conductivity", "of": {"temperature_K": 600}, "method": {"name": "the phonons' Boltzmann equation with three-phonon, four-phonon and isotope scattering, and wave-like tunnelling between branches, on forces from r²SCAN", "program": "The DFT code, phono3py 4.13 and FourPhonon 1.3, with our own scripts for the force constants", "known_error": "In our tests near 300 K, some in PBEsol, crystals that were too anharmonic for this method or had imaginary modes came out at 0.3 to 4 times the measured value."}, "notes": ["The crystal is taken as perfectly ordered, and any mixing of its elements on one kind of site, as in a solid solution, would usually lower the conductivity, and greatly if their masses differ widely.", "An element's sites are numbered in the order in which the structure lists them.", "Wavevectors q are in the reciprocal axes of the conventional cell.", "The remaining notes are on the crystal's structure and ground state.", "The gap of an oxide of Zn, Cd, In or tetravalent Sn in r²SCAN is often half the real one."], "caution": "Some of these results are doubtful; see the notes after them.", "values": {"conductivity_W_per_m_K": null}, "structure": {"cell": {"a": 3.322, "b": 4.261, "c": 10.433}, "sites": [["Sr", "2a", 0, 0, 0], ["Zn", "4i", 0, 0, 0.3119], ["O", "2c", 0.5, 0.5, 0], ["O", "4j", 0.5, 0, 0.1986]], "relaxed_in": "r²SCAN", "starting_structure": "a calculated one from the Open Quantum Materials Database"}, "ground_state": {"method": "r²SCAN", "program": "dft", "energy_above_hull_meV_per_atom": 33, "magnetic_order": "none"}, "notes_on_the_results": {"notes": ["The conductivity isn't settled, since at 600 K the calculated widths of its phonons are on average 11.5% of their frequencies, and we trust this perturbation theory only up to 8%. The fitted force constants give no imaginary phonon.", "The solution itself came to 2.43 W/(m K), as a mean over directions. That and the figures below may be far off, and count as no values. In our tests, crystals that were too anharmonic mostly came out at 0.4 to 0.9 times their measured conductivities, but CuI at 4 times. The force constants were fitted to the forces in 156 randomly displaced supercells, with Born charges found by perturbation theory with r²SCAN.", "By direction, the solution came to 2.38 W/(m K) along a, 2.64 along b and 2.27 along c.", "The heat capacity is 3.22 MJ/(m³ K). In displacements as large as classical thermal motion's, the cubic forces are 28% of the harmonic ones. The strongest bonds set that figure, which says little of a loosely held atom. Over all the modes, most of which carry little heat, the phonons' widths are on average 11.5% of their frequencies. Four-phonon collisions make 18% of the scattering of those that carry the heat.", "Half of the heat is carried by phonons below 73 cm⁻¹, and nine tenths below 288, in a spectrum that reaches 646 and whose widest gap runs from 529 to 579. Half is carried by free paths of over 6.1 nm, in modes that hold 1.00% of the heat capacity. Half is carried by phonons that are faster than 3.1 km/s, and half by those that live longer than 2.0 ps. These medians follow whichever modes still carry the heat, so more scattering can raise them.", "By frequency, in steps of 50 cm⁻¹ from zero, the shares of the heat are 32, 31, 11, 9, 4, 4, 3 and 2%, with 4% above 400. By branch, counted from the lowest at each wavevector, the first 6 carry 13, 33, 21, 3, 2 and 5%, and the other 12 together 23%.", "These are the 8 modes with the largest shares of the heat on this mesh of 1,950 wavevectors, each with its number of equivalent wavevectors, its frequency, speed and lifetime, and their joint share: branch 2 at q = (0, 0, 1/5), ×2, 24 cm⁻¹, 3.7 km/s, 60 ps, 4.7%; branch 2 at q = (0, 1/13, 0), ×2, 23 cm⁻¹, 3.7 km/s, 61 ps, 4.5%; branch 3 at q = (0, 1/13, 1/5), ×4, 58 cm⁻¹, 6.4 km/s, 7.4 ps, 3.0%; branch 3 at q = (0, 0, 1/5), ×2, 41 cm⁻¹, 6.4 km/s, 10 ps, 2.5%; branch 3 at q = (1/15, 0, 0), ×2, 38 cm⁻¹, 5.5 km/s, 12 ps, 2.2%; branch 3 at q = (1/15, 1/13, 1/5), ×8, 66 cm⁻¹, 5.7 km/s, 3.1 ps, 1.8%; branch 2 at q = (1/15, 1/13, 1/5), ×8, 37 cm⁻¹, 3.3 km/s, 8.7 ps, 1.7%; branch 3 at q = (1/15, 0, 1/5), ×4, 53 cm⁻¹, 5.6 km/s, 5.0 ps, 1.6%. The modes nearest Γ also stand for the longer waves that the mesh misses, so their shares, and those of the lowest frequencies, depend on the mesh. The four-phonon rates are sampled at random, so the lifetime and share of a mode that is scattered mostly that way can be far off.", "It would be 19% higher without four-phonon scattering, the same with one isotope of each element, and the same by relaxation times, which treat every collision as resisting the flow. Tunnelling between modes gives 25% of it, or 0.60 W/(m K), which is left out of the shares of the heat above. Our own correction for the longest sound waves, which phono3py's mesh samples poorly, gives 9% of the conductivity. In grains of 100 nm, whose walls scatter every phonon, it is 2.10 W/(m K), or 86% as much. Of the heat in those grains, tunnelling aside, half is carried below 89 cm⁻¹ and nine tenths below 309, and the lowest three branches carry 61%. With the bulk crystal's tunnelling, the conductivity within such a grain is 2.20 W/(m K) along a, 2.25 along b and 1.86 along c. Tunnelling isn't calculated again for the mean values without four-phonon scattering, with one isotope of each element and in grains, but is held at 0.60 W/(m K).", "By the fitted force constants, the lowest optical mode at Γ is 96 cm⁻¹, moving the atoms mostly along a, with 46% of its kinetic energy on Sr, 32% on Zn and 22% on O (16% on O1); and the lowest mode of the waves that double the cell, at the zone-boundary point q = (0, 0, 1), is 65 cm⁻¹, moving the atoms mostly along a, with 64% of its kinetic energy on Sr and 30% on O (29% on O1).", "At 600 K its phonons are strongly damped. Heat then also shifts their frequencies, which is left out, and can change the value by a third or more.", "A separate calculation of its harmonic spectrum, by frozen waves, found no imaginary mode at its own wavevectors."]}, "run_times": {"this_property": ["Drawing of randomly displaced supercells: 1 s on 4 vCPUs (Intel Xeon).", "r²SCAN single point, 158 runs: from 7 s (18 atoms, 20 k-points) to 26 s (30 atoms, 20 k-points) on 4 vCPUs (AMD EPYC), summing to 38 min.", "r²SCAN single point, 2 runs (30 atoms, 36 k-points): 12 to 13 s each on 16 vCPUs (AMD EPYC).", "r²SCAN DFPT permittivity and Born charges with their ground state (6 atoms, 200 k-points, further k-points of its own for the field's response): 25 s on 4 vCPUs (Intel Xeon Platinum 8259CL).", "phono3py and FourPhonon, phonon Boltzmann transport with three-phonon scattering and randomly sampled four-phonon processes, after a fit of force constants to given forces (6 atoms, 1,950 three-phonon q-points): 4.3 min on 16 vCPUs (AMD EPYC).", "Together these used 3.8 vCPU-hours."]}}